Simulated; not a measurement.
{"formula": "K2Li2PuO4", "space_group": "C2/m", "property": "orbital make-up of the electronic states", "method": {"name": "r²SCAN+U (U = 1 eV on Pu), with Löwdin's projections of the states", "program": "dft", "known_error": "We haven't tested it with a U on an f shell, and without a U another choice of orbitals often changes a share by 10 to 60% of itself, and typically moves a centre by 0.1 eV, or by 0.3 for an early metal's d and 0.7 for a metal's p."}, "notes": ["The DFT code projects the states on free atoms' orbitals, made orthogonal by Löwdin's method, and our own script averages over energy, so counts and shares are approximate.", "A shell's centre is the mean energy of the middle 80% of its filled states, over all its element's atoms, and its marks are the means around their 10% and 90% points. Its count includes its share of the bonds, so a formally empty shell has one too.", "What a shell has below the lowest energy that is counted, as in the 2s bands of N, O and F, is left out, so its count can be short.", "Energies are from the valence-band top, and states are counted down to −12 eV, or −17 for K 3p. A shell may have gaps between its marks, so its centre is a mean and needn't be a level. Weight in a distant band can pull a mark far out, and the centre too.", "The U lowers the filled states of the shell that it acts on and raises the empty ones, so these figures depend on its size.", "In reality the 5f states of Pu are much changed by spin–orbit coupling and by correlation, which are left out, so their figures are only a rough guide.", "The shares of the highest filled and the lowest empty state are means over any states that are degenerate with them. Those within 0.3 eV can differ, since a flatter band nearby can outweigh that state.", "The rest of the states lies in shells that aren't named, such as most elements' outer s, or in no orbital, as between the atoms. Most metals' empty p shells aren't projected on, so their neighbours' counts and shares take in part of that weight.", "The d shell of Pu is wide enough to take in part of the neighbours' states, so its weight in the filled states can be too high.", "The remaining notes are on the crystal's structure and ground state.", "With spin–orbit coupling a gap in r²SCAN+U is usually too narrow, so it needn't be nearer the real one than the gap without.", "r²SCAN+U can choose the wrong magnetic order, or give one to a crystal that really has none."], "caution": "The crystal's structure or ground state is in some doubt; see the notes after the results.", "structure": {"cell": {"a": 12.354, "b": 3.477, "c": 6.414, "beta": 111.87}, "sites": [["K", "4i", 0.1398, 0, 0.5677], ["Li", "4i", 0.317, 0, 0.019], ["Pu", "2a", 0, 0, 0], ["O", "4i", 0.1932, 0, 0.1367], ["O", "4i", 0.4821, 0, 0.2144]], "relaxed_in": "r²SCAN+U (U = 1 eV on Pu)", "starting_structure": "a calculated one from the Alexandria database"}, "values": {"filled_shells": {"K 3p": {"electrons_per_atom": 5.9, "centre_eV": -13.8, "lower_mark_eV": -14.1, "upper_mark_eV": -13.6}, "Pu 6d": {"electrons_per_atom": 1.5, "centre_eV": -3.21, "lower_mark_eV": -3.8, "upper_mark_eV": -2.1}, "Pu 5f": {"electrons_per_atom": 4.9, "centre_eV": -1.05, "lower_mark_eV": -2.8, "upper_mark_eV": -0.1}, "O 2p": {"electrons_per_atom": 5.0, "centre_eV": -2.41, "lower_mark_eV": -3.5, "upper_mark_eV": -1.3}}, "shares_within_0.3_eV_of_the_valence_band_top_percent": {"Pu 5f": 72, "O 2p": 24, "the rest": 3}, "shares_within_0.3_eV_of_the_conduction_band_bottom_percent": {"Pu 5f": 83, "O 2p": 12, "Pu 6d": 1, "the rest": 4}, "shares_of_the_highest_filled_state_percent": {"Pu 5f": 73, "O 2p": 25, "the rest": 2}, "shares_of_the_lowest_empty_state_percent": {"Pu 5f": 84, "O 2p": 11, "Pu 6d": 1, "the rest": 4}}, "ground_state": {"method": "r²SCAN+U", "program": "dft", "energy_above_hull_meV_per_atom": 18, "magnetic_order": "antiferromagnetic"}, "notes_on_the_results": {"notes": ["The highest energy at which K 3p holds most of the states is −13.49 eV, and the next band begins 9.50 eV above that.", "The remaining notes are on the crystal's structure and ground state.", "The ground state's moments on plutonium are the spins alone, without the orbital moments that spin–orbit coupling brings. The real moments on plutonium, and their order, may be quite different, or they may vanish.", "The electrons with a U may settle in several states, and this is the lowest that a search found in this cell."]}, "run_times": {"this_property": ["r²SCAN+U single point with density of states (18 atoms, 100 k-points, 990-point k-mesh for the density of states, spin-polarised): 4.2 min on 16 vCPUs (Intel Xeon)."]}}